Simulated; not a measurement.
{"material": "TiGe₂ on ZnTe(001)", "family": "semiconductors under one contact", "design": {"semiconductor": "ZnTe", "face": "(001)", "contact": "TiGe2"}, "name": "TiGe₂ on ZnTe(001)", "semiconductor": "ZnTe", "semiconductor_face": "(001)", "contact": "TiGe2", "contact_structure": "C54", "contact_space_group": "Fddd", "spin": "none, so any magnetic order is left out", "terminating_element": null, "segregated_element": null, "method": "Periodic cells of alternating semiconductor and contact, each with two interfaces and its own orientation of the contact, which takes the strain. The learned potential PET-MAD chose each cell's endings and arrangement. Our DFT code then relaxed all but the semiconductor's middle in r²SCAN (PAW, 480 eV). A barrier joins r²SCAN's Fermi level to the bulk's HSE06 band edges through the electrostatic potential in that middle, with spin–orbit coupling in the valence edge. It and the interface energy are means of the cell's two interfaces. The interface energy is against the bulk semiconductor and the strained contact, whose strain energy is the learned potential's, at the chemical potentials given, and against the pure element for any added atoms. A relaxation has settled once its forces are under 0.12 eV/Å and the next step promises under 0.03 eV, or once they are under 0.35 eV/Å and two steps have gained under 0.03 eV.", "check_against_measurements": {"summary": "The calculated electron barriers were compared with 84 published values, for cleanly laid metals and a few silicides on 16 semiconductors, and their difference between two semiconductors under one contact was 0.42 eV off (root mean square), or 0.38 eV without two partly finished cases. Diamond, SiC, GaN and ZnO were then set aside, as their barriers had been 0.6 to 1.2 eV off in separate checks of changing the contact, and on the other eleven it was 0.30 eV off, against 0.58 eV for predicting none, with barriers that were 0.16 eV too low on average, and nearly 0.4 eV on ZnS, ZnTe and CdTe. The difference between two contacts on one III–V crystal was worse than predicting none, and so was that between two nitrides or other such compounds on Si or Ge. On Ge, counting a later comparison, six of the seven contacts that were calculated under 0.35 eV measure 0.49 to 0.60. The ordered alloys, InAs, GaSb, AlSb, AlP, BP, BAs, BeTe, CdSe, the polar faces of CdS, compound contacts on any of these but Si and Ge, hole barriers, interface energies and the effect of changing the face are unchecked.", "properties": {"electron barrier": {"bar": "missed, with an error in a change of 0.42 eV, against a bar of 0.40 and 1.50 for predicting no change, once two partly finished cases are counted", "least_change_taken_as_resolved": "0.45 eV"}}, "failed": {"a barrier's change between two contacts on one III–V crystal": "an error in a change of 0.22 eV, against a bar of 0.40 and 0.17 for predicting no change", "a barrier's change between two nitrides or other such compounds on Si or Ge": "an error in a change of 0.36 eV, against a bar of 0.40 and 0.26 for predicting no change"}}, "notes": ["every interface is clean and at 0 K; the search lets the outer 3 to 4 Å of each crystal mix, which for a reactive metal can take up most or all of the contact, as that may be only 11 Å thick", "the search is short and can miss the lowest arrangement, and the barriers have no image lowering or band bending", "the k-mesh is shifted to leave out the zone's centre, so states at a band's very edge aren't sampled; a negative barrier means that the Fermi level lies in the band, and its size is rough", "VASP supplied the band edges' small steps from the k-mesh to the true extrema, and the spin–orbit shift"], "caution": "Some of these results are doubtful; see the notes after them.", "electron_barrier_eV": 1.21, "hole_barrier_eV": 0.75, "hse06_band_gap_eV": 1.96, "interface_energy_J_per_m2": 0.98, "values_are": "means over the cells", "cells_without_a_result": 0, "barrier_standard_error_eV": 0.08, "barrier_standard_error_is": "from the 0.14 eV by which such a contact's cells usually scatter", "chemical_potentials_against_the_elements_eV": {"Zn": -0.57, "Te": -0.57, "Ti": -0.6, "Ge": -0.3}, "cells": [{"contact_face": "(100)", "contact_strains_percent": [0.3, -1.1], "area_angstrom2": 37.4, "formula": "Ge20Te16Ti13Zn14", "electron_barrier_eV": 1.06, "hole_barrier_eV": 0.9, "interface_energy_J_per_m2": 0.92, "rough_electron_barriers_at_the_semiconductors_upper_and_lower_faces_from_the_field_in_its_middle_eV": [1.18, 0.94], "k_mesh": [4, 4, 1], "largest_force_eV_per_angstrom": 0.109, "relaxation_settled": true, "thickest_mixed_layer_angstrom": 0.0, "contact_atoms": 33, "contact_atoms_over_3.6_angstrom_from_the_semiconductors": 26, "structure_from_the_learned_potential": {"lattice_angstrom": [[4.324, 4.324, 0.0], [-4.324, 4.324, 0.0], [-0.481, -2.592, 38.346]], "species": ["Ge", "Ti", "Ge", "Ge", "Ti", "Ge", "Ti", "Ti", "Te", "Te", "Zn", "Zn", "Te", "Te", "Zn", "Zn", "Te", "Te", "Zn", "Zn", "Te", "Te", "Zn", "Zn", "Te", "Te", "Zn", "Zn", "Te", "Te", "Zn", "Zn", "Te", "Te", "Zn", "Zn", "Te", "Te", "Ti", "Ti", "Ge", "Ge", "Ge", "Ge", "Ti", "Ge", "Ge", "Ti", "Ge", "Ti", "Ge", "Ge", "Ti", "Ge", "Ge", "Ti", "Ge", "Ge", "Ti", "Ge", "Ge", "Ti", "Ge"], "cartesian_positions_angstrom": [[-0.954, 2.58, -14.162], [0.54, 6.914, -14.222], [2.197, 2.673, -13.899], [0.885, 4.709, -12.946], [-1.751, 4.689, -12.917], [-0.08, 0.304, -12.752], [-1.868, 2.006, -11.776], [0.805, 2.482, -11.654], [-2.13, 4.352, -10.096], [2.131, 4.308, -9.841], [0.025, 8.617, -8.424], [-0.046, 4.355, -8.381], [-0.005, 2.152, -6.906], [0.006, 6.499, -6.87], [2.162, 6.486, -5.35], [2.162, 2.162, -5.35], [-2.162, 4.324, -3.822], [2.162, 4.324, -3.822], [4.324, 4.324, -2.293], [0.0, 4.324, -2.293], [0.0, 2.162, -0.764], [0.0, 6.486, -0.764], [2.162, 6.486, 0.764], [2.162, 2.162, 0.764], [-2.162, 4.324, 2.293], [2.162, 4.324, 2.293], [4.324, 4.324, 3.822], [0.0, 4.324, 3.822], [0.0, 2.162, 5.35], [0.0, 6.486, 5.35], [2.161, 6.483, 6.874], [2.163, 2.16, 6.864], [-2.22, 4.328, 8.403], [2.215, 4.315, 8.404], [-0.004, 4.315, 9.798], [-0.002, 8.645, 10.035], [0.138, 6.341, 11.48], [-0.144, 2.299, 11.488], [2.163, 2.172, 12.895], [0.002, 4.331, 13.979], [2.71, 4.43, 13.967], [-2.701, 4.24, 13.972], [-0.538, 6.62, 15.073], [0.554, 2.056, 15.088], [2.164, 6.495, 15.418], [1.484, 4.227, 16.461], [-1.476, 4.443, 16.458], [0.002, 8.658, 16.592], [-0.691, 2.228, 17.79], [-2.163, 6.496, 17.857], [0.684, 6.438, 17.791], [2.838, 4.357, 19.078], [0.0, 4.332, 19.157], [-2.836, 4.305, 19.068], [-0.686, 6.516, 20.377], [2.164, 6.496, 20.375], [0.699, 2.15, 20.371], [-1.482, 4.343, 21.659], [-0.006, 8.646, 21.656], [1.435, 4.352, 21.672], [-0.694, 2.134, 22.927], [-2.182, 6.481, 22.933], [0.699, 6.573, 23.017]]}, "structure_relaxed_in_r2scan": {"lattice_angstrom": [[4.324, 4.324, 0.0], [-4.324, 4.324, 0.0], [-0.499, -2.6, 38.234]], "species": ["Ge", "Ti", "Ge", "Ge", "Ti", "Ge", "Ti", "Ti", "Te", "Te", "Zn", "Zn", "Te", "Te", "Zn", "Zn", "Te", "Te", "Zn", "Zn", "Te", "Te", "Zn", "Zn", "Te", "Te", "Zn", "Zn", "Te", "Te", "Zn", "Zn", "Te", "Te", "Zn", "Zn", "Te", "Te", "Ti", "Ti", "Ge", "Ge", "Ge", "Ge", "Ti", "Ge", "Ge", "Ti", "Ge", "Ti", "Ge", "Ge", "Ti", "Ge", "Ge", "Ti", "Ge", "Ge", "Ti", "Ge", "Ge", "Ti", "Ge"], "cartesian_positions_angstrom": [[-0.928, 2.612, -14.149], [0.533, 6.941, -14.202], [2.121, 2.633, -13.953], [0.872, 4.707, -12.95], [-1.73, 4.707, -12.895], [-0.038, 0.327, -12.77], [-1.852, 1.962, -11.806], [0.818, 2.486, -11.624], [-2.15, 4.34, -10.097], [2.142, 4.298, -9.832], [0.032, 8.622, -8.416], [-0.054, 4.358, -8.395], [-0.005, 2.162, -6.896], [0.002, 6.494, -6.861], [2.162, 6.486, -5.35], [2.162, 2.162, -5.35], [-2.162, 4.324, -3.822], [2.162, 4.324, -3.822], [4.324, 4.324, -2.293], [0.0, 4.324, -2.293], [0.0, 2.162, -0.764], [0.0, 6.486, -0.764], [2.162, 6.486, 0.764], [2.162, 2.162, 0.764], [-2.162, 4.324, 2.293], [2.162, 4.324, 2.293], [4.324, 4.324, 3.822], [0.0, 4.324, 3.822], [0.0, 2.162, 5.35], [0.0, 6.486, 5.35], [2.162, 6.481, 6.885], [2.162, 2.159, 6.875], [-2.201, 4.324, 8.406], [2.2, 4.314, 8.408], [-0.002, 4.314, 9.849], [0.001, 8.641, 10.021], [0.18, 6.373, 11.51], [-0.172, 2.255, 11.509], [2.167, 2.17, 12.864], [0.003, 4.328, 14.021], [2.674, 4.4, 14.028], [-2.672, 4.27, 14.031], [-0.592, 6.548, 15.138], [0.6, 2.115, 15.136], [2.165, 6.494, 15.451], [1.423, 4.237, 16.508], [-1.422, 4.428, 16.513], [0.006, 8.66, 16.531], [-0.706, 2.181, 17.838], [-2.15, 6.496, 17.84], [0.71, 6.484, 17.836], [2.859, 4.332, 19.079], [-0.004, 4.329, 19.12], [-2.854, 4.332, 19.075], [-0.686, 6.516, 20.37], [2.185, 6.498, 20.332], [0.73, 2.161, 20.362], [-1.471, 4.357, 21.607], [-0.004, 8.653, 21.619], [1.447, 4.344, 21.603], [-0.718, 2.154, 22.825], [-2.181, 6.49, 22.918], [0.727, 6.567, 22.918]]}}, {"contact_face": "(113)", "contact_strains_percent": [-0.9, -3.7], "area_angstrom2": 74.8, "formula": "Ge41Te39Ti24Zn32", "electron_barrier_eV": 1.25, "hole_barrier_eV": 0.71, "interface_energy_J_per_m2": 1.04, "k_mesh": [4, 4, 1], "largest_force_eV_per_angstrom": 0.115, "relaxation_settled": true, "thickest_mixed_layer_angstrom": 0.0, "contact_atoms": 65, "contact_atoms_over_3.6_angstrom_from_the_semiconductors": 44, "structure_from_the_learned_potential": {"lattice_angstrom": [[-8.647, 0.0, 0.0], [-4.324, -8.647, 0.0], [-2.416, 0.334, 41.411]], "species": ["Ti", "Ti", "Ti", "Ti", "Ge", "Ge", "Ge", "Ge", "Ge", "Ge", "Ge", "Ti", "Ti", "Ge", "Ti", "Ti", "Te", "Te", "Te", "Te", "Te", "Zn", "Zn", "Zn", "Zn", "Te", "Te", "Te", "Te", "Zn", "Zn", "Zn", "Zn", "Te", "Te", "Te", "Te", "Zn", "Zn", "Zn", "Zn", "Te", "Te", "Te", "Te", "Zn", "Zn", "Zn", "Zn", "Te", "Te", "Te", "Te", "Zn", "Zn", "Zn", "Zn", "Te", "Te", "Te", "Te", "Zn", "Zn", "Zn", "Zn", "Te", "Te", "Te", "Te", "Zn", "Zn", "Zn", "Zn", "Te", "Te", "Te", "Te", "Zn", "Zn", "Zn", "Zn", "Te", "Te", "Te", "Te", "Te", "Te", "Ge", "Ti", "Ti", "Ge", "Ti", "Ti", "Ge", "Ge", "Ge", "Ge", "Ge", "Ge", "Ge", "Ti", "Ti", "Ti", "Ti", "Ge", "Ge", "Ge", "Ge", "Ge", "Ge", "Ge", "Ge", "Ti", "Ti", "Ti", "Ti", "Ge", "Ge", "Ge", "Ge", "Ge", "Ge", "Ge", "Ge", "Ti", "Ti", "Ti", "Ti", "Ge", "Ge", "Ge", "Ge", "Ge", "Ge", "Ge", "Ge"], "cartesian_positions_angstrom": [[-9.86, -5.812, -18.013], [-3.411, -1.525, -17.894], [-12.069, -8.159, -17.324], [-5.518, -3.77, -17.303], [-9.814, -3.208, -17.175], [-7.712, -7.474, -17.061], [-5.548, -1.136, -16.374], [-3.241, -5.553, -16.327], [-7.694, -4.885, -16.336], [-1.17, -0.438, -15.924], [-10.034, -7.266, -15.751], [-7.754, -2.237, -15.603], [-5.503, -6.437, -15.48], [-2.875, -2.624, -15.455], [-9.782, -4.596, -14.906], [-3.568, -0.088, -14.847], [-5.784, -3.882, -14.526], [-8.456, -6.488, -13.085], [-8.815, -2.444, -13.04], [-4.264, -7.014, -13.02], [-4.408, -1.682, -12.759], [-10.721, -6.547, -11.6], [-6.304, -6.477, -11.479], [-6.701, -2.128, -11.409], [-2.209, -2.111, -11.387], [-10.797, -4.37, -10.009], [-6.437, -4.321, -9.956], [-10.852, -8.613, -9.905], [-6.487, -8.611, -9.875], [-8.637, -4.338, -8.453], [-4.281, -4.319, -8.423], [-4.347, -0.007, -8.394], [-4.337, -8.624, -8.352], [-4.324, -6.458, -6.862], [-8.652, -6.479, -6.889], [-8.645, -2.181, -6.895], [-4.319, -2.169, -6.882], [-6.486, -2.162, -5.35], [-2.162, -2.162, -5.35], [-6.486, -6.486, -5.35], [-10.809, -6.486, -5.35], [-6.486, 0.0, -3.822], [-2.162, 0.0, -3.822], [-6.486, -4.324, -3.822], [-10.809, -4.324, -3.822], [-4.324, -4.324, -2.293], [-8.647, -4.324, -2.293], [0.0, 0.0, -2.293], [-4.324, 0.0, -2.293], [-4.324, -2.162, -0.764], [-8.647, -2.162, -0.764], [-4.324, -6.486, -0.764], [-8.647, -6.486, -0.764], [-10.809, -6.486, 0.764], [-6.486, -6.486, 0.764], [-6.486, -2.162, 0.764], [-2.162, -2.162, 0.764], [-10.809, -4.324, 2.293], [-6.486, -4.324, 2.293], [-6.486, 0.0, 2.293], [-2.162, 0.0, 2.293], [-8.647, -8.647, 3.822], [-4.324, -8.647, 3.822], [-4.324, -4.324, 3.822], [-8.647, -4.324, 3.822], [-8.647, -6.486, 5.35], [-4.324, -6.486, 5.35], [-4.324, -2.162, 5.35], [-8.647, -2.162, 5.35], [-2.162, -2.134, 6.873], [-6.478, -2.212, 6.866], [-10.829, -6.504, 6.843], [-6.472, -6.443, 6.892], [-6.432, -0.026, 8.34], [-2.279, -4.335, 8.363], [-6.33, -8.623, 8.441], [-6.623, -4.314, 8.49], [-8.544, -8.424, 9.838], [-4.414, -4.202, 9.925], [-8.889, -4.385, 10.008], [-8.534, -0.453, 10.005], [-4.507, -1.95, 11.305], [-8.445, -6.423, 11.496], [-9.557, -2.468, 11.827], [-6.861, -0.136, 12.119], [-3.714, -5.264, 12.346], [-5.801, -7.878, 13.364], [-7.592, -3.609, 13.543], [-3.388, -2.809, 13.669], [-10.119, -6.921, 13.714], [-3.894, -0.235, 14.273], [-5.679, -5.21, 14.37], [-8.025, -0.88, 14.387], [-9.947, -4.378, 14.578], [-5.755, -2.436, 14.915], [-3.57, -6.785, 15.245], [-8.005, -6.114, 15.25], [-1.552, -1.811, 15.368], [-10.126, -8.451, 15.94], [-3.629, -4.126, 15.945], [-5.804, -7.803, 16.168], [-7.948, -3.461, 16.22], [-3.631, -1.441, 16.811], [-10.096, -5.795, 16.854], [-5.817, -5.161, 16.973], [-7.964, -0.845, 16.982], [-7.972, -7.451, 17.534], [-10.137, -3.143, 17.568], [-5.803, -2.5, 17.705], [-3.633, -6.8, 17.82], [-7.951, -4.807, 18.43], [-1.464, -0.446, 18.422], [-10.122, -8.486, 18.592], [-3.642, -4.147, 18.59], [-5.792, -6.468, 19.243], [-7.941, -2.15, 19.24], [-3.637, -1.492, 19.411], [-10.109, -5.84, 19.442], [-5.787, -3.795, 20.04], [-12.261, -8.162, 20.062], [-7.961, -7.49, 20.272], [-10.116, -3.135, 20.221], [-5.761, -1.134, 20.876], [-3.627, -5.466, 20.824], [-7.954, -4.817, 21.043], [-1.487, -0.482, 21.026], [-3.624, -2.823, 21.641], [-10.118, -7.133, 21.695], [-5.782, -6.491, 21.862], [-7.937, -2.172, 21.843], [-3.632, -0.156, 22.606], [-10.09, -4.495, 22.47], [-5.769, -3.841, 22.765], [-12.273, -8.147, 22.754], [-7.907, -6.104, 23.32], [-1.461, -1.783, 23.261]]}, "structure_relaxed_in_r2scan": {"lattice_angstrom": [[-8.647, 0.0, 0.0], [-4.324, -8.647, 0.0], [-2.426, 0.384, 41.481]], "species": ["Ti", "Ti", "Ti", "Ti", "Ge", "Ge", "Ge", "Ge", "Ge", "Ge", "Ge", "Ti", "Ti", "Ge", "Ti", "Ti", "Te", "Te", "Te", "Te", "Te", "Zn", "Zn", "Zn", "Zn", "Te", "Te", "Te", "Te", "Zn", "Zn", "Zn", "Zn", "Te", "Te", "Te", "Te", "Zn", "Zn", "Zn", "Zn", "Te", "Te", "Te", "Te", "Zn", "Zn", "Zn", "Zn", "Te", "Te", "Te", "Te", "Zn", "Zn", "Zn", "Zn", "Te", "Te", "Te", "Te", "Zn", "Zn", "Zn", "Zn", "Te", "Te", "Te", "Te", "Zn", "Zn", "Zn", "Zn", "Te", "Te", "Te", "Te", "Zn", "Zn", "Zn", "Zn", "Te", "Te", "Te", "Te", "Te", "Te", "Ge", "Ti", "Ti", "Ge", "Ti", "Ti", "Ge", "Ge", "Ge", "Ge", "Ge", "Ge", "Ge", "Ti", "Ti", "Ti", "Ti", "Ge", "Ge", "Ge", "Ge", "Ge", "Ge", "Ge", "Ge", "Ti", "Ti", "Ti", "Ti", "Ge", "Ge", "Ge", "Ge", "Ge", "Ge", "Ge", "Ge", "Ti", "Ti", "Ti", "Ti", "Ge", "Ge", "Ge", "Ge", "Ge", "Ge", "Ge", "Ge"], "cartesian_positions_angstrom": [[-9.847, -5.8, -18.042], [-3.401, -1.54, -17.877], [-12.1, -8.18, -17.324], [-5.522, -3.805, -17.354], [-9.849, -3.214, -17.235], [-7.681, -7.512, -17.109], [-5.615, -1.151, -16.427], [-3.25, -5.589, -16.366], [-7.703, -4.892, -16.355], [-1.126, -0.383, -15.816], [-9.98, -7.236, -15.801], [-7.827, -2.278, -15.578], [-5.498, -6.412, -15.519], [-2.74, -2.535, -15.431], [-9.754, -4.55, -14.97], [-3.606, -0.085, -14.89], [-5.771, -3.831, -14.565], [-8.481, -6.479, -13.096], [-8.77, -2.409, -12.991], [-4.284, -6.939, -13.047], [-4.409, -1.721, -12.798], [-10.736, -6.555, -11.618], [-6.321, -6.466, -11.478], [-6.674, -2.145, -11.376], [-2.202, -2.116, -11.397], [-10.799, -4.377, -10.011], [-6.434, -4.334, -9.926], [-10.853, -8.609, -9.9], [-6.498, -8.614, -9.881], [-8.646, -4.344, -8.451], [-4.271, -4.332, -8.415], [-4.351, -0.009, -8.39], [-4.346, -8.633, -8.358], [-4.323, -6.471, -6.856], [-8.652, -6.482, -6.879], [-8.648, -2.185, -6.888], [-4.318, -2.175, -6.876], [-6.486, -2.162, -5.35], [-2.162, -2.162, -5.35], [-6.486, -6.486, -5.35], [-10.809, -6.486, -5.35], [-6.486, 0.0, -3.822], [-2.162, 0.0, -3.822], [-6.486, -4.324, -3.822], [-10.809, -4.324, -3.822], [-4.324, -4.324, -2.293], [-8.647, -4.324, -2.293], [0.0, 0.0, -2.293], [-4.324, 0.0, -2.293], [-4.324, -2.162, -0.764], [-8.647, -2.162, -0.764], [-4.324, -6.486, -0.764], [-8.647, -6.486, -0.764], [-10.809, -6.486, 0.764], [-6.486, -6.486, 0.764], [-6.486, -2.162, 0.764], [-2.162, -2.162, 0.764], [-10.809, -4.324, 2.293], [-6.486, -4.324, 2.293], [-6.486, 0.0, 2.293], [-2.162, 0.0, 2.293], [-8.647, -8.647, 3.822], [-4.324, -8.647, 3.822], [-4.324, -4.324, 3.822], [-8.647, -4.324, 3.822], [-8.647, -6.486, 5.35], [-4.324, -6.486, 5.35], [-4.324, -2.162, 5.35], [-8.647, -2.162, 5.35], [-2.163, -2.154, 6.879], [-6.476, -2.234, 6.867], [-10.833, -6.526, 6.845], [-6.472, -6.467, 6.889], [-6.448, -0.052, 8.345], [-2.317, -4.361, 8.349], [-6.324, -8.64, 8.427], [-6.637, -4.349, 8.473], [-8.533, -8.478, 9.813], [-4.445, -4.195, 9.93], [-8.909, -4.421, 9.968], [-8.527, -0.55, 9.986], [-4.582, -1.951, 11.321], [-8.457, -6.462, 11.465], [-9.521, -2.47, 11.666], [-6.881, -0.102, 12.165], [-3.698, -5.243, 12.392], [-5.77, -7.895, 13.346], [-7.674, -3.837, 13.446], [-3.43, -2.774, 13.719], [-10.065, -6.912, 13.757], [-3.846, -0.188, 14.344], [-5.644, -5.207, 14.409], [-7.967, -0.793, 14.468], [-9.908, -4.3, 14.606], [-5.818, -2.49, 14.855], [-3.523, -6.762, 15.251], [-7.95, -6.085, 15.31], [-1.493, -1.796, 15.37], [-10.085, -8.43, 15.979], [-3.632, -4.07, 15.973], [-5.759, -7.787, 16.153], [-7.9, -3.425, 16.238], [-3.603, -1.417, 16.815], [-10.076, -5.769, 16.863], [-5.789, -5.144, 17.007], [-7.925, -0.816, 17.031], [-7.932, -7.42, 17.576], [-10.1, -3.109, 17.59], [-5.78, -2.47, 17.725], [-3.61, -6.777, 17.842], [-7.926, -4.791, 18.452], [-1.44, -0.431, 18.436], [-10.101, -8.456, 18.633], [-3.615, -4.127, 18.616], [-5.781, -6.456, 19.281], [-7.923, -2.129, 19.28], [-3.636, -1.461, 19.446], [-10.106, -5.806, 19.464], [-5.776, -3.757, 20.061], [-12.259, -8.127, 20.085], [-7.961, -7.471, 20.304], [-10.103, -3.113, 20.25], [-5.761, -1.118, 20.923], [-3.616, -5.437, 20.863], [-7.941, -4.771, 21.072], [-1.482, -0.458, 21.054], [-3.616, -2.798, 21.663], [-10.122, -7.1, 21.737], [-5.795, -6.458, 21.902], [-7.961, -2.136, 21.889], [-3.641, -0.115, 22.655], [-10.084, -4.456, 22.498], [-5.794, -3.816, 22.769], [-12.293, -8.11, 22.793], [-7.91, -6.079, 23.353], [-1.493, -1.759, 23.327]]}}, {"contact_face": "(131)", "contact_strains_percent": [-0.6, -4.9], "area_angstrom2": 74.8, "formula": "Ge46Te32Ti26Zn28", "electron_barrier_eV": 1.31, "hole_barrier_eV": 0.65, "interface_energy_J_per_m2": 0.99, "rough_electron_barriers_at_the_semiconductors_upper_and_lower_faces_from_the_field_in_its_middle_eV": [1.39, 1.23], "k_mesh": [4, 4, 1], "largest_force_eV_per_angstrom": 0.087, "relaxation_settled": true, "thickest_mixed_layer_angstrom": 0.2, "contact_atoms": 72, "contact_atoms_over_3.6_angstrom_from_the_semiconductors": 50, "structure_from_the_learned_potential": {"lattice_angstrom": [[-8.647, 0.0, 0.0], [-4.324, -8.647, 0.0], [4.756, 3.799, 38.722]], "species": ["Ge", "Ti", "Ge", "Ge", "Ge", "Ti", "Ti", "Ge", "Ge", "Ge", "Ge", "Ti", "Ge", "Ti", "Ge", "Ti", "Ge", "Ge", "Ge", "Ge", "Ge", "Ti", "Ti", "Ti", "Te", "Te", "Te", "Te", "Zn", "Zn", "Zn", "Zn", "Te", "Te", "Te", "Te", "Zn", "Zn", "Zn", "Zn", "Te", "Te", "Te", "Te", "Zn", "Zn", "Zn", "Zn", "Te", "Te", "Te", "Te", "Zn", "Zn", "Zn", "Zn", "Te", "Te", "Te", "Te", "Zn", "Zn", "Zn", "Zn", "Te", "Te", "Te", "Te", "Zn", "Zn", "Zn", "Zn", "Te", "Te", "Te", "Te", "Zn", "Zn", "Zn", "Te", "Te", "Te", "Ti", "Te", "Zn", "Ge", "Ti", "Ge", "Ti", "Ge", "Ge", "Ge", "Ge", "Ge", "Ti", "Ti", "Ge", "Ge", "Ge", "Ti", "Ti", "Ge", "Ti", "Ge", "Ti", "Ge", "Ge", "Ge", "Ge", "Ge", "Ti", "Ti", "Ge", "Ge", "Ge", "Ge", "Ti", "Ti", "Ge", "Ge", "Ge", "Ge", "Ti", "Ti", "Ge", "Ge", "Ge", "Ge", "Ti", "Ti", "Ge", "Ge"], "cartesian_positions_angstrom": [[-8.662, -8.016, -15.271], [-9.5, -3.73, -15.329], [-3.724, -3.738, -15.303], [-6.588, -3.769, -15.272], [-5.851, -8.055, -15.272], [-11.548, -8.088, -15.254], [-5.169, -1.713, -14.81], [-8.006, -1.772, -14.556], [-2.278, -1.761, -14.544], [-4.366, -6.123, -14.514], [-10.117, -6.043, -14.432], [-7.254, -6.037, -14.423], [-5.56, -0.001, -12.936], [-5.304, -4.27, -12.939], [-2.619, -4.279, -12.864], [-7.152, -8.601, -12.836], [-8.039, -4.0, -12.833], [-8.716, -0.129, -12.635], [-8.732, -6.54, -12.159], [-4.225, -2.08, -12.171], [-5.602, -6.626, -12.073], [-11.451, -6.762, -12.013], [-1.309, -2.3, -11.994], [-6.841, -1.886, -11.68], [-10.756, -4.42, -10.003], [-6.374, -4.088, -9.989], [-2.185, -0.31, -9.96], [-10.92, -8.527, -9.761], [-8.584, -4.394, -8.494], [-4.25, -4.244, -8.429], [-4.329, -0.032, -8.414], [-4.43, -8.638, -8.319], [-4.34, -6.43, -6.887], [-8.616, -6.501, -6.904], [-8.657, -2.219, -6.897], [-4.322, -2.146, -6.845], [-6.486, -2.162, -5.35], [-2.162, -2.162, -5.35], [-6.486, -6.486, -5.35], [-10.809, -6.486, -5.35], [-6.486, 0.0, -3.822], [-2.162, 0.0, -3.822], [-6.486, -4.324, -3.822], [-10.809, -4.324, -3.822], [-4.324, -4.324, -2.293], [-8.647, -4.324, -2.293], [0.0, 0.0, -2.293], [-4.324, 0.0, -2.293], [-4.324, -2.162, -0.764], [-8.647, -2.162, -0.764], [-4.324, -6.486, -0.764], [-8.647, -6.486, -0.764], [-10.809, -6.486, 0.764], [-6.486, -6.486, 0.764], [-6.486, -2.162, 0.764], [-2.162, -2.162, 0.764], [-10.809, -4.324, 2.293], [-6.486, -4.324, 2.293], [-6.486, 0.0, 2.293], [-2.162, 0.0, 2.293], [-8.647, -8.647, 3.822], [-4.324, -8.647, 3.822], [-4.324, -4.324, 3.822], [-8.647, -4.324, 3.822], [-8.647, -6.486, 5.35], [-4.324, -6.486, 5.35], [-4.324, -2.162, 5.35], [-8.647, -2.162, 5.35], [-2.17, -2.084, 6.834], [-6.478, -2.088, 6.864], [-10.806, -6.544, 6.92], [-6.486, -6.611, 6.887], [-2.38, -0.07, 8.462], [-6.47, -4.312, 8.314], [-6.275, -0.025, 8.514], [-2.179, -4.256, 8.368], [-8.667, -0.151, 9.405], [-8.616, -4.139, 9.775], [-4.345, -4.286, 9.836], [-4.502, -6.67, 11.023], [-8.876, -6.463, 11.065], [-8.383, -2.013, 11.433], [-10.986, -8.119, 11.888], [-4.441, -2.666, 11.953], [-6.834, -7.863, 12.03], [-2.036, -1.775, 13.11], [-6.597, -1.786, 13.598], [-11.603, -6.193, 13.674], [-8.769, -6.158, 13.768], [-5.923, -6.142, 13.808], [-7.368, -4.093, 14.148], [-9.38, -8.554, 14.164], [-10.233, -4.084, 14.229], [-12.579, -8.58, 14.246], [-4.469, -4.129, 14.377], [-6.633, -8.403, 14.625], [-5.143, -2.21, 15.844], [-8.092, -2.366, 15.961], [-10.255, -6.761, 15.991], [-2.347, -2.386, 16.061], [-4.512, -6.711, 16.063], [-7.407, -6.613, 16.17], [-8.892, -4.651, 16.716], [-5.916, -4.606, 16.71], [-6.713, -0.377, 16.776], [-3.067, -4.716, 16.701], [-0.874, -0.401, 16.776], [-3.755, -0.37, 16.848], [-9.609, -2.946, 18.467], [-11.786, -7.275, 18.486], [-8.917, -7.315, 18.551], [-6.739, -2.984, 18.5], [-3.829, -3.01, 18.554], [-5.995, -7.341, 18.611], [-5.322, -1.001, 19.151], [-7.484, -5.299, 19.129], [-4.603, -5.316, 19.203], [-2.431, -1.005, 19.24], [-8.154, -0.997, 19.242], [-10.318, -5.311, 19.208], [-5.364, -3.614, 20.944], [-7.553, -7.943, 20.959], [-4.615, -7.957, 21.005], [-2.449, -3.619, 20.943], [-8.198, -3.655, 21.048], [-10.386, -7.966, 21.017], [-1.036, -1.636, 21.593], [-3.202, -5.93, 21.592], [-8.972, -5.959, 21.694], [-6.788, -1.647, 21.696], [-3.899, -1.667, 21.734], [-6.101, -5.969, 21.65]]}, "structure_relaxed_in_r2scan": {"lattice_angstrom": [[-8.647, 0.0, 0.0], [-4.324, -8.647, 0.0], [4.768, 3.861, 38.723]], "species": ["Ge", "Ti", "Ge", "Ge", "Ge", "Ti", "Ti", "Ge", "Ge", "Ge", "Ge", "Ti", "Ge", "Ti", "Ge", "Ti", "Ge", "Ge", "Ge", "Ge", "Ge", "Ti", "Ti", "Ti", "Te", "Te", "Te", "Te", "Zn", "Zn", "Zn", "Zn", "Te", "Te", "Te", "Te", "Zn", "Zn", "Zn", "Zn", "Te", "Te", "Te", "Te", "Zn", "Zn", "Zn", "Zn", "Te", "Te", "Te", "Te", "Zn", "Zn", "Zn", "Zn", "Te", "Te", "Te", "Te", "Zn", "Zn", "Zn", "Zn", "Te", "Te", "Te", "Te", "Zn", "Zn", "Zn", "Zn", "Te", "Te", "Te", "Te", "Zn", "Zn", "Zn", "Te", "Te", "Te", "Ti", "Te", "Zn", "Ge", "Ti", "Ge", "Ti", "Ge", "Ge", "Ge", "Ge", "Ge", "Ti", "Ti", "Ge", "Ge", "Ge", "Ti", "Ti", "Ge", "Ti", "Ge", "Ti", "Ge", "Ge", "Ge", "Ge", "Ge", "Ti", "Ti", "Ge", "Ge", "Ge", "Ge", "Ti", "Ti", "Ge", "Ge", "Ge", "Ge", "Ti", "Ti", "Ge", "Ge", "Ge", "Ge", "Ti", "Ti", "Ge", "Ge"], "cartesian_positions_angstrom": [[-8.657, -8.022, -15.268], [-9.467, -3.727, -15.344], [-3.679, -3.731, -15.287], [-6.573, -3.775, -15.278], [-5.806, -8.06, -15.277], [-11.531, -8.101, -15.234], [-5.142, -1.731, -14.788], [-7.978, -1.767, -14.574], [-2.243, -1.752, -14.556], [-4.361, -6.111, -14.538], [-10.094, -6.042, -14.475], [-7.253, -6.036, -14.417], [-5.528, -0.01, -12.882], [-5.298, -4.271, -12.939], [-2.568, -4.3, -12.854], [-7.163, -8.614, -12.873], [-8.043, -3.982, -12.837], [-8.727, -0.131, -12.655], [-8.755, -6.516, -12.181], [-4.196, -2.091, -12.214], [-5.672, -6.617, -12.14], [-11.451, -6.752, -12.003], [-1.355, -2.294, -11.904], [-6.843, -1.877, -11.706], [-10.799, -4.451, -9.967], [-6.404, -4.092, -10.018], [-2.159, -0.318, -9.959], [-10.911, -8.543, -9.77], [-8.608, -4.378, -8.484], [-4.287, -4.234, -8.432], [-4.314, -0.026, -8.426], [-4.423, -8.624, -8.307], [-4.345, -6.421, -6.88], [-8.616, -6.497, -6.903], [-8.658, -2.209, -6.889], [-4.325, -2.142, -6.849], [-6.486, -2.162, -5.35], [-2.162, -2.162, -5.35], [-6.486, -6.486, -5.35], [-10.809, -6.486, -5.35], [-6.486, 0.0, -3.822], [-2.162, 0.0, -3.822], [-6.486, -4.324, -3.822], [-10.809, -4.324, -3.822], [-4.324, -4.324, -2.293], [-8.647, -4.324, -2.293], [0.0, 0.0, -2.293], [-4.324, 0.0, -2.293], [-4.324, -2.162, -0.764], [-8.647, -2.162, -0.764], [-4.324, -6.486, -0.764], [-8.647, -6.486, -0.764], [-10.809, -6.486, 0.764], [-6.486, -6.486, 0.764], [-6.486, -2.162, 0.764], [-2.162, -2.162, 0.764], [-10.809, -4.324, 2.293], [-6.486, -4.324, 2.293], [-6.486, 0.0, 2.293], [-2.162, 0.0, 2.293], [-8.647, -8.647, 3.822], [-4.324, -8.647, 3.822], [-4.324, -4.324, 3.822], [-8.647, -4.324, 3.822], [-8.647, -6.486, 5.35], [-4.324, -6.486, 5.35], [-4.324, -2.162, 5.35], [-8.647, -2.162, 5.35], [-2.164, -2.079, 6.835], [-6.484, -2.092, 6.86], [-10.808, -6.552, 6.915], [-6.484, -6.615, 6.888], [-2.386, -0.069, 8.452], [-6.476, -4.312, 8.31], [-6.278, -0.032, 8.487], [-2.17, -4.259, 8.359], [-8.67, -0.149, 9.399], [-8.616, -4.139, 9.79], [-4.341, -4.266, 9.822], [-4.511, -6.647, 11.044], [-8.834, -6.491, 11.058], [-8.384, -2.0, 11.426], [-10.968, -8.069, 11.903], [-4.447, -2.643, 11.933], [-6.795, -7.846, 12.054], [-2.051, -1.764, 13.094], [-6.602, -1.787, 13.609], [-11.581, -6.216, 13.69], [-8.749, -6.185, 13.778], [-5.927, -6.144, 13.851], [-7.418, -4.088, 14.165], [-9.386, -8.568, 14.183], [-10.25, -4.094, 14.237], [-12.565, -8.597, 14.291], [-4.476, -4.114, 14.376], [-6.632, -8.418, 14.646], [-5.18, -2.264, 15.873], [-8.107, -2.402, 16.033], [-10.26, -6.768, 16.022], [-2.365, -2.386, 16.038], [-4.506, -6.728, 16.069], [-7.414, -6.635, 16.194], [-8.89, -4.678, 16.772], [-5.928, -4.646, 16.731], [-6.705, -0.407, 16.781], [-3.054, -4.726, 16.714], [-0.881, -0.422, 16.8], [-3.796, -0.395, 16.83], [-9.615, -2.975, 18.52], [-11.784, -7.31, 18.519], [-8.901, -7.321, 18.572], [-6.747, -2.982, 18.525], [-3.845, -3.002, 18.539], [-6.012, -7.341, 18.597], [-5.317, -1.004, 19.204], [-7.482, -5.302, 19.162], [-4.59, -5.319, 19.218], [-2.419, -1.01, 19.26], [-8.185, -1.006, 19.269], [-10.348, -5.324, 19.202], [-5.347, -3.588, 20.962], [-7.509, -7.917, 20.989], [-4.606, -7.922, 21.007], [-2.443, -3.589, 20.924], [-8.195, -3.616, 21.023], [-10.386, -7.927, 20.988], [-1.015, -1.613, 21.651], [-3.192, -5.894, 21.613], [-8.962, -5.928, 21.687], [-6.782, -1.607, 21.693], [-3.897, -1.624, 21.713], [-6.08, -5.921, 21.646]]}}], "notes_on_the_results": {"notes": ["in cells 1, 2 and 3 the two interfaces together are rich in the semiconductor's anions, as the search could choose among a face's endings and add atoms; a real contact with fewer to draw on could have another barrier", "the chemical potentials given are in the middle of the range that the two crystals allow; the search could add or remove atoms at those, as if from a reservoir, and the interface energy includes what that gained; had the two crystals been their only source, with pure elements left over, the same cells would give about 1.6 J/m², or less if those elements reacted in turn", "the calculated gap is 0.2 to 0.4 eV narrower than the measured one"]}, "run_times": ["structure search with the learned potential PET-MAD, 3 runs (63 to 136 atoms): 248 to 466 s each on 16 vCPUs (Intel Xeon).", "r²SCAN relaxation in our DFT code, 3 runs (63 to 136 atoms): 69 to 228 s each on 16 vCPUs (AMD EPYC).", "r²SCAN single point in our DFT code (63 atoms): 149 s on 16 vCPUs (AMD EPYC).", "r²SCAN single point in our DFT code, 2 runs (132 to 136 atoms): 192 to 205 s each on 60 vCPUs (AMD EPYC)."]}